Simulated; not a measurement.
{"formula": "CuZrF6·4H2O", "space_group": "P2_1/c", "property": "lattice thermal conductivity", "of": {"temperature_K": 600}, "method": {"name": "the phonons' Boltzmann equation with three-phonon, four-phonon and isotope scattering but none by spins, and wave-like tunnelling between branches, on forces from r²SCAN+rVV10", "program": "The DFT code, phono3py 4.13 and FourPhonon 1.3, with our own scripts for the force constants", "known_error": "In our tests near 300 K, some in PBEsol, crystals that were too anharmonic for this method or had imaginary modes came out at 0.3 to 4 times the measured value."}, "notes": ["The crystal is taken as perfectly ordered, and any mixing of its elements on one kind of site, as in a solid solution, would usually lower the conductivity, and greatly if their masses differ widely.", "The forces are those of the ferromagnetic state that was calculated, at 0 K. Heat that the spins carry is left out, and so is their scattering of phonons. That scattering would lower the lattice's part, above all where the spins are disordered. In our test at 300 K, MnF₂, MnO and MnTe, and NiO and Fe₂O₃ with a U, came out at 0.7 to 1.4 times their measured conductivities, but Cr₂O₃ at 3.4 times.", "An element's sites are numbered in the order in which the structure lists them.", "Wavevectors q are in the reciprocal axes of the conventional cell.", "The remaining notes are on the crystal's structure and ground state.", "Without a U, the gap in r²SCAN+rVV10 of a compound with moments on an open d shell can be several times too narrow.", "r²SCAN+rVV10 can choose the wrong magnetic order, or give one to a crystal that really has none."], "caution": "Some of these results are doubtful; see the notes after them.", "values": {"conductivity_W_per_m_K": null}, "structure": {"cell": {"a": 5.457, "b": 9.867, "c": 7.473, "beta": 104.26}, "sites": [["Cu", "2a", 0, 0, 0], ["Zr", "2d", 0.5, 0, 0.5], ["O", "4e", 0.1179, 0.1596, 0.8887], ["O", "4e", 0.2491, 0.6214, 0.4302], ["H", "4e", 0.2139, 0.22, 0.9843], ["H", "4e", 0.2214, 0.1485, 0.7995], ["H", "4e", 0.2252, 0.6322, 0.2968], ["H", "4e", 0.238, 0.7125, 0.4796], ["F", "4e", 0.2574, 0.0617, 0.2704], ["F", "4e", 0.2375, 0.6245, 0.0626], ["F", "4e", 0.3825, 0.1553, 0.6363]], "relaxed_in": "r²SCAN+rVV10", "starting_structure": "a calculated one from the Materials Project"}, "ground_state": {"method": "r²SCAN+rVV10", "program": "dft", "energy_above_hull_meV_per_atom": 8, "magnetic_order": "ferromagnetic", "kind_of_order_is_decided_in_this_method": false}, "notes_on_the_results": {"notes": ["The conductivity isn't settled, since in displacements as large as thermal motion's at 600 K the cubic forces are 30.7% of the harmonic ones, and we trust force constants of the lattice at rest only up to 30%. The fitted force constants give no imaginary phonon.", "Its phonons' widths are on average 60.0% of their frequencies, counting none as over 100%, where we trust this perturbation theory only up to 8%. Without four-phonon scattering, whose calculated rates are unsure once they are so high, the mean width would be 12.1%. Much of the heat would pass by tunnelling between modes, which this method overestimates in a crystal of weakly bound layers, chains or molecules. The solution itself came to 2.42 W/(m K), as a mean over directions. That and the figures below may be far off, and count as no values. In our tests, crystals that were too anharmonic mostly came out at 0.4 to 0.9 times their measured conductivities, but CuI at 4 times. The force constants were fitted to the forces in 70 randomly displaced supercells, with Born charges found by perturbation theory with PBEsol+U, on the crystal as relaxed in that, with a U of 7 eV on Cu.", "By direction, the solution came to 1.41 W/(m K) along a, 2.34 along b and 3.61 along c, and its principal values are 1.31, 2.34 and 3.61. The lowest lies 2° from the normal to b and c. The lowest isn't settled, since much of it is tunnelling between modes, which this method overestimates across weakly bound layers or chains. The middle principal value, 2.34, may be too high, since 96% of it is tunnelling between modes, which this method overestimates across weakly bound chains or molecules.", "The heat capacity is 3.22 MJ/(m³ K). In displacements as large as classical thermal motion's, the cubic forces are 31% of the harmonic ones. The strongest bonds set that figure, which says little of a loosely held atom. Over all the modes, most of which carry little heat, the phonons' widths are on average 60.0% of their frequencies, and would be 12.1% without four-phonon scattering. Four-phonon collisions make 61% of the scattering of those that carry the heat.", "Half of the heat is carried by phonons below 38 cm⁻¹, and nine tenths below 158, in a spectrum that reaches 3582 and whose widest gap runs from 1670 to 3445. Half is carried by free paths of over 1.4 nm, in modes that hold 0.50% of the heat capacity. Half is carried by phonons that are faster than 1.9 km/s, and half by those that live longer than 0.57 ps. These medians follow whichever modes still carry the heat, so more scattering can raise them.", "By frequency, in steps of 25 cm⁻¹ from zero, the shares of the heat are 13, 50, 14, 4, 4, 4, 3, 2 and 2%, with 4% above 225. By branch, counted from the lowest at each wavevector, the first 6 carry 24, 19, 22, 2, 2 and 4%, and the other 114 together 26%.", "These are the 8 modes with the largest shares of the heat on this mesh of 105 wavevectors, each with its number of equivalent wavevectors, its frequency, speed and lifetime, and their joint share: branch 3 at q = (1/7, 0, 0), ×2, 27 cm⁻¹, 4.4 km/s, 2.8 ps, 14.2%; branch 1 at q = (1/7, 0, 1/5), ×2, 25 cm⁻¹, 2.2 km/s, 3.2 ps, 3.6%; branch 2 at q = (1/7, 0, 0), ×2, 23 cm⁻¹, 2.7 km/s, 1.5 ps, 3.0%; branch 2 at q = (1/7, 0, −1/5), ×2, 25 cm⁻¹, 2.2 km/s, 1.9 ps, 2.8%; branch 1 at q = (1/7, 1/3, 0), ×4, 30 cm⁻¹, 2.0 km/s, 1.2 ps, 2.7%; branch 2 at q = (0, 1/3, 1/5), ×4, 41 cm⁻¹, 2.9 km/s, 0.55 ps, 2.7%; branch 2 at q = (0, 1/3, 0), ×2, 27 cm⁻¹, 2.2 km/s, 1.3 ps, 2.5%; branch 1 at q = (0, 1/3, 1/5), ×4, 34 cm⁻¹, 2.1 km/s, 0.92 ps, 2.4%. The modes nearest Γ also stand for the longer waves that the mesh misses, so their shares, and those of the lowest frequencies, depend on the mesh. The four-phonon rates are sampled at random, so the lifetime and share of a mode that is scattered mostly that way can be far off.", "It would be 12% higher without four-phonon scattering, the same with one isotope of each element, and the same by relaxation times, which treat every collision as resisting the flow. Tunnelling between modes gives 95% of it, or 2.3 W/(m K), which is left out of the shares of the heat above. In grains of 100 nm, whose walls scatter every phonon, it is 2.42 W/(m K), or 100% as much. That includes 2.3 W/(m K) of tunnelling, which was calculated again with the walls' scattering added to the modes' widths. Of the heat in those grains, tunnelling aside, half is carried below 40 cm⁻¹ and nine tenths below 162, and the lowest three branches carry 64%. Tunnelling isn't calculated again for the mean values without four-phonon scattering and with one isotope of each element, but is held at 2.3 W/(m K).", "By the fitted force constants, the lowest optical mode at Γ is 45 cm⁻¹, with 78% of its kinetic energy on F (39% on F1 and 31% on F2) and 19% on O (14% on O2); and the lowest mode of the waves that double the cell, at q = (0, 1/2, 0), is 32 cm⁻¹, with 34% of its kinetic energy on F (12% on F1 and 11% on F2), 27% on Zr, 19% on Cu and 18% on O. Under 40 cm⁻¹ the fit can be off by tens of cm⁻¹, and can hide a weak instability. A mode can be low because its atoms are heavy, so these shares needn't show which atom is held most loosely.", "At 600 K its phonons are strongly damped. Heat then also shifts their frequencies, which is left out, and can change the value by a third or more. The widths and the four-phonon share may be too high, and the conductivity too low, since the crystal has stiff bonds, with phonons up to 3582 cm⁻¹, and where such bonds swing, as in a molecular ion, this method can overstate four-phonon scattering. Hydrogen's zero-point motion is large, and its effect on the force constants is left out. In our test, r²SCAN gave LiH 1.5 times its measured conductivity, and NaH 3 times a pressed pellet's.", "A separate calculation of its harmonic spectrum, by frozen waves, found no imaginary mode at its own wavevectors.", "The remaining notes are on the crystal's structure and ground state.", "The magnetic order is undecided, since the lowest states are too close to rank with confidence.", "The gap depends on the order: in r²SCAN+rVV10 and on the same k-points, another state, with opposed spins and no net moment, has a gap that is 0.08 eV wider."]}, "run_times": {"this_property": ["Drawing of randomly displaced supercells: 5 s on 4 vCPUs (AMD EPYC).", "r²SCAN+rVV10 single point, 74 runs (spin-polarised): from 14 s (160 atoms, 3 k-points) to 3.5 min (200 atoms, 6 k-points) on 16 vCPUs, summing to 66 min.", "PBEsol+U single point, 2 runs (40 atoms, 24 k-points, spin-polarised): 12 to 20 s each on 4 vCPUs (AMD EPYC).", "PBEsol+U search for the lowest filling of the orbitals (40 atoms, 6 k-points, spin-polarised, light settings): 53 s on 4 vCPUs (AMD EPYC).", "PBEsol+U relaxation, 3 runs (40 atoms, spin-polarised): from 18 s (90 k-points, 2 steps) to 29 s (24 k-points, 9 steps) on 16 vCPUs, summing to 66 s.", "PBEsol+U single point with band energies, 3 runs (40 atoms, 90 k-points, spin-polarised): from 23 s (bands at 47 k-points) to 38 s (bands at 81 k-points) on 16 vCPUs, summing to 93 s.", "PBEsol+U DFPT permittivity and Born charges with their ground state (40 atoms, 24 k-points, further k-points of its own for the field's response, spin-polarised): 30 s on 16 vCPUs (AMD EPYC).", "phono3py and FourPhonon, phonon Boltzmann transport with three-phonon scattering and randomly sampled four-phonon processes, after a fit of force constants to given forces (40 atoms, 105 three-phonon q-points): 17 min on 16 vCPUs (Intel Xeon).", "Together these used 23 vCPU-hours."]}}